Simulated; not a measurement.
{"formula": "WC", "space_group": "P-6m2", "property": "phonon-limited electrical resistivity", "method": {"name": "Harmonic phonons and their coupling to the electrons by linear response in PBEsol, with spin–orbit coupling, and then the Boltzmann equation, whose result our own script scales to the converged plasma energy", "program": "dft", "known_error": "In our tests on 16 heavy metals it gave 0.6 to 1.3 times the measured resistivities, and typically 0.85 times."}, "notes": ["The mesh of phonons stands for a supercell 12 Å wide. The electrons' smearing of 0.4 eV, with which the phonons were calculated, can hide a weak charge-density wave.", "The resistivity that is given without an axis is the inverse of the conductivity's mean over directions, the mean free path is a mean too, and the plasma energy a root mean square.", "In our tests on 19 superconductors, which were without spin–orbit coupling, λ in PBEsol missed the value inferred from experiment by a factor of 1.4 on average.", "It's in PBEsol since the DFT code's linear response in r²SCAN doesn't take spin–orbit coupling."], "caution": "Some of these results are doubtful; see the notes after them.", "structure": {"cell": {"a": 2.912, "c": 2.836}, "sites": [["W", "1a", 0, 0, 0], ["C", "1d", "1/3", "2/3", 0.5]], "relaxed_in": "r²SCAN", "starting_structure": "a measured one from the Crystallography Open Database"}, "values": {"resistivity_300K_microohm_cm": 13, "resistivity_by_axis_300K_microohm_cm": {"a": 13, "c": 13}, "resistivity_rise_300K_percent_per_K": 0.53, "resistivity_77K_microohm_cm": 0.85, "resistivity_of_8nm_wire_along_best_of_three_axes_300K_microohm_cm": 37, "current_weighted_mean_free_path_300K_nm": 24, "drude_lifetime_300K_fs": 41, "electronic_thermal_conductivity_by_wiedemann_franz_300K_W_per_m_K": 56, "plasma_energy_eV": 3.0, "root_mean_square_fermi_speed_1e6_m_per_s": 0.49, "states_of_both_spins_at_fermi_level_per_eV_per_atom": 0.15, "electron_phonon_coupling_lambda": 0.15, "transport_electron_phonon_coupling": 0.16, "phonon_energy_below_which_half_of_the_transport_coupling_lies_meV": 67}, "measured": ["Measured: resistivity 20 μΩ cm (hexagonal, 293 K).", "Measured: resistivity 20 μΩ cm (298 K).", "Measured: resistivity 19.2 μΩ cm (WC type).", "Measured: resistivity 20 μΩ cm (δ-WC, hexagonal).", "Measured: resistivity 19.2 μΩ cm (printed as conductivity).", "Measured: resistivity 19 μΩ cm."], "ground_state": {"method": "r²SCAN", "program": "dft", "energy_above_hull_meV_per_atom": 0, "magnetic_order": "none"}, "notes_on_the_results": {"notes": ["The values aren't for the structure given, but for the one to which it relaxes again in PBEsol without spin–orbit coupling, where its volume is 1.2% smaller.", "In μΩ cm, the resistivity is 1207 times the transport coupling, λ_tr, over the square of the plasma energy in eV, times 0.70 for how fully 300 K excites the phonons, and times 0.90 for the rest: the current favours the states that scatter least, and the bands change within kT of the Fermi level. The rise with temperature and the value at 77 K are by Ziman's formula, which at 77 K lay 10 to 80% above the full Boltzmann equation in our tests.", "The wire is a square one along c, the best of three directions at right angles, whose walls scatter every electron diffusely.", "The mean free path isn't scaled to the converged plasma energy, and its convergence with the mesh for the Fermi surface wasn't checked. With an eighth of the points on the mesh for the Fermi surface, the resistivity comes out 2% lower, and changes by up to 2% along single directions, and the wire's differs by 6%. The full mesh's density of states is within 3% of the converged one. The phonons' own mesh wasn't refined. The phonons were calculated directly at only some of the wavevectors that would double the primitive cell, so an instability there could be missed. They are only interpolated at q = (0, 0, 0.5) and q = (0.5, 0, 0.5) in the reciprocal axes of the cell that is given."]}, "run_times": {"this_property": ["PBEsol single point (2 atoms, 8×8×8 k-mesh): 1 s on 4 vCPUs (Intel Xeon).", "PBEsol relaxation, 2 runs (2 atoms): 8 s (5,202 k-points, 5 steps) and 10 s (23×23×23 k-mesh, 4 steps) on 4 vCPUs (AMD EPYC).", "PBEsol+SOC DFPT electron–phonon coupling with its ground state, Boltzmann resistivity and Eliashberg equations (2 atoms, 2,160 k-points, 80-point q-mesh, 80,000-point fine k- and q-mesh): 14 min on 60 vCPUs (Intel Xeon).", "Together these used 14 vCPU-hours."]}}